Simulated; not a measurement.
{"formula": "TiSn2O4", "space_group": "P4_2/mbc", "property": "Seebeck coefficient against doping and temperature", "of": {"carriers": "holes"}, "method": {"name": "Boltzmann equation at a constant relaxation time, on r²SCAN's bands with spin–orbit coupling", "program": "The DFT code and BoltzTraP2 26.3.1", "known_error": "In our only tests with gaps over 1 eV in r²SCAN, on three oxides and TiCoSb, whose gaps reach 2.2 eV, it fell short of all 14 measured coefficients, typically by a third. Our checks add no k-points between the lines that a note describes, so a value can occasionally be off by several times what they show, above all where many bands cross near an edge, as in a supercell."}, "notes": ["Each mass is that of one parabolic band with as many holes and the same conductivity or Seebeck coefficient. Those are of the holes alone, and count the undoped crystal's own among them.", "The values without an axis are for grains of all orientations side by side.", "While one sign of carrier conducts, the coefficient depends on how the relaxation time changes with energy, and not on its length. The second set of values has scattering in proportion to the density of states, which in doped crystals missed measurements by more, nearly always falling short, and sometimes had the wrong sign.", "The highest power factor is sought among the dopings of 10¹⁷ to 10²¹ per cm³ that give the coefficient the carriers' own sign, and leave the Fermi level within 0.5 eV of the gap.", "Doping only moves the Fermi level in the static crystal's bands, which is crude at 10²¹ per cm³. Phonon drag and polarons are left out, and whether the crystal can be so doped or so heated isn't calculated.", "The remaining notes are on the crystal's structure and ground state.", "The gap in r²SCAN is typically 20 to 30% too narrow, by our tests."], "caution": "Some of these results are doubtful; see the notes after them.", "values": {"net_doping_per_cm3": [1e+18, 1e+19, 1e+20, 1e+21], "seebeck_coefficient_microvolt_per_K": {"300 K": [610, 412, 220, 70], "600 K": [695, 497, 301, 121], "900 K": [680, 540, 343, 153]}, "seebeck_coefficient_with_scattering_by_density_of_states_microvolt_per_K": {"300 K": [563, 366, 177, 40], "600 K": [650, 452, 257, 83], "900 K": [640, 500, 304, 119]}, "seebeck_coefficient_by_axis_microvolt_per_K": {"a": {"300 K": [603, 405, 212, 66], "600 K": [688, 490, 294, 117], "900 K": [718, 536, 339, 151]}, "c": {"300 K": [630, 432, 239, 78], "600 K": [711, 513, 316, 130], "900 K": [605, 548, 352, 157]}}, "conductivity_over_relaxation_time_1e18_per_ohm_m_s": {"300 K": [0.023, 0.23, 2.2, 16], "600 K": [0.018, 0.18, 1.8, 15], "900 K": [0.016, 0.15, 1.5, 13]}, "conductivity_over_relaxation_time_by_axis_1e18_per_ohm_m_s": {"a": {"300 K": [0.026, 0.26, 2.4, 16], "600 K": [0.019, 0.19, 1.8, 15], "900 K": [0.016, 0.15, 1.5, 13]}, "c": {"300 K": [0.018, 0.18, 1.8, 16], "600 K": [0.016, 0.16, 1.6, 15], "900 K": [0.017, 0.14, 1.4, 13]}}, "undoped_seebeck_coefficient_microvolt_per_K": {"600 K": 321, "900 K": 218}, "undoped_seebeck_coefficient_with_scattering_by_density_of_states_microvolt_per_K": {"600 K": 220, "900 K": 193}, "undoped_seebeck_coefficient_by_axis_microvolt_per_K": {"a": {"600 K": 852, "900 K": 670}, "c": {"600 K": -254, "900 K": -200}}, "undoped_conductivity_over_relaxation_time_1e18_per_ohm_m_s": {"600 K": 6.7e-05, "900 K": 0.0059}, "undoped_conductivity_over_relaxation_time_by_axis_1e18_per_ohm_m_s": {"a": {"600 K": 5.2e-05, "900 K": 0.0042}, "c": {"600 K": 9.6e-05, "900 K": 0.0091}}, "undoped_carriers_of_each_sign_per_cm3": {"600 K": 2400000000000000.0, "900 K": 2.5e+17}, "fermi_level_below_the_valence_band_top_eV": {"300 K": [-0.12, -0.06, 0.0, 0.12], "600 K": [-0.31, -0.19, -0.06, 0.1], "900 K": [-0.5, -0.33, -0.15, 0.06]}, "conductivity_mass_in_electron_masses": {"300 K": [1.2, 1.2, 1.3, 1.7], "600 K": [1.6, 1.6, 1.6, 1.9], "900 K": [1.9, 1.9, 1.9, 2.2]}, "seebeck_mass_in_electron_masses": {"300 K": [2.5, 2.5, 2.4, 2.4], "600 K": [2.4, 2.4, 2.4, 2.3], "900 K": [2.2, 2.2, 2.2, 2.1]}, "highest_power_factor_over_relaxation_time_1e10_W_per_m_K2_s": {"300 K": 12, "600 K": 24, "900 K": 31}, "doping_at_that_power_factor_per_cm3": {"300 K": 2e+20, "600 K": 5e+20, "900 K": 7e+20}, "seebeck_coefficient_at_that_power_factor_microvolt_per_K": {"300 K": 163, "600 K": 168, "900 K": 180}, "gap_of_these_bands_eV": 1.22}, "structure": {"cell": {"a": 8.535, "c": 5.922}, "sites": [["Ti", "4d", 0, 0.5, 0.25], ["Sn", "8h", 0.148, 0.1633, 0], ["O", "8g", 0.3366, 0.8366, 0.25], ["O", "8h", 0.0979, 0.6191, 0]], "relaxed_in": "r²SCAN", "starting_structure": "a calculated one from the Materials Project"}, "ground_state": {"method": "r²SCAN", "program": "dft", "energy_above_hull_meV_per_atom": 23, "magnetic_order": "none"}, "notes_on_the_results": {"notes": ["The undoped crystal's own electrons and holes change the coefficient by 10 μV/K or more up to 10¹⁸ per cm³ at 900 K, and the second set's often at heavier doping and lower temperature too. Those values hang on the gap, and on giving electrons and holes the same relaxation time. r²SCAN usually makes a gap too narrow.", "The bands have a gap of 1.22 eV, against a gap of 1.23 eV without spin–orbit coupling.", "Within 0.3 eV of their top, the valence bands have maxima at a point near k = (0.31, 0, 0) (4 valleys) and at Γ (one valley, 0.06 eV lower). Here k is in the reciprocal axes of the conventional cell. Valleys with a barrier of under 15 meV between them count as one. Where two bands cross, the interpolation can make the crossing look like a valley.", "The sums count the calculated bands' states within 1.2 eV of the band edges, with BoltzTraP2's limit on the Fermi function's argument (fd._FD_XMAX) set to 60. For the second set, our script finds the mean squared velocity at each energy in bins of 0.005 meV, on up to eight randomly shifted k-meshes.", "BoltzTraP2 interpolated the bands from 257 k-points that symmetry leaves distinct, and misses further points near the edges by about 1 meV. The crystal's lattice planes lie up to 8.5 Å apart, so each k-point near a band edge was put on a line of 12 across the zone, at right angles to those planes. As a check, the sums were repeated with lines of half as many, with other random shifts. That changes the given tables of Seebeck coefficients and conductivities by 2% or less, with a coefficient's size taken as at least 86 μV/K and at most 500.", "The undoped values hang on the gap, and the coefficient above all on the assumption that electrons and holes have the same relaxation time. At 600 K they hold only for a perfect crystal, since a real one's defects can outnumber so few carriers. At 300 K so few carriers cross the gap that they aren't given."]}, "run_times": {"this_property": ["r²SCAN+SOC single point with band energies, 5 runs (28 atoms, 24 k-points): from 31 s (bands at 18 k-points) to 2.7 min (bands at 80 k-points) on 16 vCPUs, summing to 7.1 min.", "BoltzTraP2, band interpolation and Boltzmann transport, 2 runs (28 atoms, 18 bands): 16 s (184 irreducible k-points) and 17 s (257 irreducible k-points) on 4 vCPUs (AMD EPYC).", "BoltzTraP2, band interpolation and search for valleys (28 atoms, 18 bands, 103 irreducible k-points): 2 s on 4 vCPUs (AMD EPYC).", "Together these used 1.9 vCPU-hours."]}}